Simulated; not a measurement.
{"formula": "Ge5Si11", "space_group": "Cm", "property": "electric field gradients and quadrupole couplings", "method": {"name": "r²SCAN", "program": "dft", "known_error": "In our tests on 74 crystals, 83 quadrupole couplings of various elements lay typically 10% from the measured ones, and within 25% four times in five, though small ones can be far off."}, "notes": ["The gradients are for atoms at rest. Vzz is the tensor's principal value of largest size. A coupling is the size of eQVzz/h, for the isotope's tabulated quadrupole moment Q (Stone, IAEA, INDC(NDS)-0833, 2021). A site's number counts its element's sites in the structure's order."], "caution": "Some of these results are doubtful; see the notes after them.", "structure": {"cell": {"a": 27.809, "b": 3.895, "c": 13.492, "beta": 113.83}, "sites": [["Ge", "2a", 0, 0, 0], ["Ge", "2a", 0.028, 0, 0.3565], ["Ge", "2a", 0.1241, 0, 0.4375], ["Ge", "2a", 0.4036, 0, 0.1725], ["Ge", "2a", 0.528, 0, 0.6073], ["Ge", "2a", 0.6534, 0, 0.0443], ["Ge", "2a", 0.7478, 0, 0.6263], ["Ge", "2a", 0.7795, 0, 0.4808], ["Ge", "2a", 0.8702, 0, 0.0582], ["Ge", "2a", 0.9038, 0, 0.9169], ["Si", "2a", 0.0295, 0, 0.8557], ["Si", "2a", 0.1222, 0, 0.9321], ["Si", "2a", 0.1537, 0, 0.7935], ["Si", "2a", 0.1549, 0, 0.2944], ["Si", "2a", 0.2475, 0, 0.3697], ["Si", "2a", 0.2467, 0, 0.8731], ["Si", "2a", 0.279, 0, 0.2312], ["Si", "2a", 0.2797, 0, 0.7366], ["Si", "2a", 0.372, 0, 0.3137], ["Si", "2a", 0.3721, 0, 0.8071], ["Si", "2a", 0.4039, 0, 0.6694], ["Si", "2a", 0.497, 0, 0.7498], ["Si", "2a", 0.4976, 0, 0.2463], ["Si", "2a", 0.5304, 0, 0.1109], ["Si", "2a", 0.623, 0, 0.1881], ["Si", "2a", 0.6228, 0, 0.6863], ["Si", "2a", 0.6539, 0, 0.5482], ["Si", "2a", 0.7482, 0, 0.1236], ["Si", "2a", 0.7762, 0, 0.9805], ["Si", "2a", 0.8741, 0, 0.5619], ["Si", "2a", 0.9033, 0, 0.4206], ["Si", "2a", 0.9959, 0, 0.4966]], "relaxed_in": "r²SCAN", "starting_structure": "a calculated one from the Open Quantum Materials Database"}, "values": {"sites": {"Ge1": {"Vzz_1e21_V_per_m2": 2.53, "asymmetry": 0.04, "Vzz_axis": "towards a neighbouring Ge", "isotope": "73Ge", "quadrupole_coupling_size_MHz": 12.0, "highest_NQR_line_MHz": 1.99}, "Ge2": {"Vzz_1e21_V_per_m2": 2.48, "asymmetry": 0.19, "Vzz_axis": "towards a neighbouring Ge", "isotope": "73Ge", "quadrupole_coupling_size_MHz": 11.7, "highest_NQR_line_MHz": 1.95}, "Ge3": {"Vzz_1e21_V_per_m2": 2.37, "asymmetry": 0.35, "Vzz_axis": "towards a neighbouring Ge", "isotope": "73Ge", "quadrupole_coupling_size_MHz": 11.2, "highest_NQR_line_MHz": 1.85}, "Ge4": {"Vzz_1e21_V_per_m2": -1.37, "asymmetry": 0.83, "Vzz_axis": "along a", "isotope": "73Ge", "quadrupole_coupling_size_MHz": 6.48, "highest_NQR_line_MHz": 1.02}, "Ge5": {"Vzz_1e21_V_per_m2": 0.59, "asymmetry": 0.61, "Vzz_axis": "at 77° to its shortest bond (to Si)", "isotope": "73Ge", "quadrupole_coupling_size_MHz": 2.8, "highest_NQR_line_MHz": 0.453}, "Ge6": {"Vzz_1e21_V_per_m2": 0.33, "asymmetry": 0.68, "Vzz_axis": "along a", "isotope": "73Ge", "quadrupole_coupling_size_MHz": 1.58, "highest_NQR_line_MHz": 0.253}, "Ge7": {"Vzz_1e21_V_per_m2": 2.92, "asymmetry": 0.09, "Vzz_axis": "towards a neighbouring Ge", "isotope": "73Ge", "quadrupole_coupling_size_MHz": 13.8, "highest_NQR_line_MHz": 2.3}, "Ge8": {"Vzz_1e21_V_per_m2": 2.45, "asymmetry": 0.11, "Vzz_axis": "towards a neighbouring Ge", "isotope": "73Ge", "quadrupole_coupling_size_MHz": 11.6, "highest_NQR_line_MHz": 1.94}, "Ge9": {"Vzz_1e21_V_per_m2": -1.81, "asymmetry": 0.52, "Vzz_axis": "towards a neighbouring Si", "isotope": "73Ge", "quadrupole_coupling_size_MHz": 8.59, "highest_NQR_line_MHz": 1.4}, "Ge10": {"Vzz_1e21_V_per_m2": -2.46, "asymmetry": 0.99, "isotope": "73Ge", "quadrupole_coupling_size_MHz": 11.7, "highest_NQR_line_MHz": 1.78}, "Si1": {"Vzz_1e21_V_per_m2": 0.74, "asymmetry": 0.27}, "Si2": {"Vzz_1e21_V_per_m2": -0.81, "asymmetry": 0.95}, "Si3": {"Vzz_1e21_V_per_m2": -0.097, "asymmetry": 0.58}, "Si4": {"Vzz_1e21_V_per_m2": 0.86, "asymmetry": 0.27}, "Si5": {"Vzz_1e21_V_per_m2": -0.8, "asymmetry": 0.88}, "Si6": {"Vzz_1e21_V_per_m2": -0.048, "asymmetry": 0.8}, "Si7": {"Vzz_1e21_V_per_m2": -0.154, "asymmetry": 0.92}, "Si8": {"Vzz_1e21_V_per_m2": -0.8, "asymmetry": 0.55}, "Si9": {"Vzz_1e21_V_per_m2": 0.67, "asymmetry": 0.14}, "Si10": {"Vzz_1e21_V_per_m2": -0.75, "asymmetry": 0.63}, "Si11": {"Vzz_1e21_V_per_m2": -0.18, "asymmetry": 0.25}, "Si12": {"Vzz_1e21_V_per_m2": 0.76, "asymmetry": 0.03}, "Si13": {"Vzz_1e21_V_per_m2": -0.8, "asymmetry": 0.25}, "Si14": {"Vzz_1e21_V_per_m2": -0.83, "asymmetry": 0.86}, "Si15": {"Vzz_1e21_V_per_m2": 0.92, "asymmetry": 0.29}, "Si16": {"Vzz_1e21_V_per_m2": 0.84, "asymmetry": 0.37}, "Si17": {"Vzz_1e21_V_per_m2": -0.75, "asymmetry": 0.01}, "Si18": {"Vzz_1e21_V_per_m2": 0.81, "asymmetry": 0.46}, "Si19": {"Vzz_1e21_V_per_m2": 0.66, "asymmetry": 0.43}, "Si20": {"Vzz_1e21_V_per_m2": 0.84, "asymmetry": 0.44}, "Si21": {"Vzz_1e21_V_per_m2": -0.21, "asymmetry": 0.88}, "Si22": {"Vzz_1e21_V_per_m2": -0.76, "asymmetry": 0.02}}}, "ground_state": {"method": "r²SCAN", "program": "dft", "energy_above_hull_meV_per_atom": 7, "magnetic_order": "none"}, "notes_on_the_results": {"notes": ["By Löwdin's projections, Ge1's p orbital along the axis of Vzz holds 0.92 electrons, and the two across it 0.94 each on average; Ge2's p orbital along the axis of Vzz holds 0.92 electrons, and the two across it 0.94 each on average; Ge7's p orbital along the axis of Vzz holds 0.91 electrons, and the two across it 0.94 each on average. These counts move charge from anions to cations, so they compare only between sites with like neighbours, and to about 0.03 electron. In our tests an imbalance of under 0.2 electron followed the gradient poorly.", "Where the asymmetry is near 1, Vzz's sign and axis say little.", "The remaining notes are on the crystal's structure and ground state.", "At its size, the gap in r²SCAN is typically 20 to 40% too narrow, by our tests, and can be under half the real one."]}, "run_times": {"this_property": ["r²SCAN single point with electric field gradients (32 atoms, 80 k-points): 24 s on 16 vCPUs (AMD EPYC).", "r²SCAN single point (32 atoms, 80 k-points): 42 s on 16 vCPUs (AMD EPYC).", "Together these used 18 vCPU-minutes."]}}